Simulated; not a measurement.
{"formula": "Sc7SiS5", "space_group": "Cmcm", "property": "plasma frequency and Fermi velocity", "method": {"name": "r²SCAN", "program": "The DFT code and BoltzTraP2 26.3.1", "known_error": "In our tests on 28 metals, its plasma frequencies missed the measured ones by 13% in the median and were mostly too high, most of all in the magnets Fe and FeSn, at 1.7 and 2.6 times the measured."}, "notes": ["BoltzTraP2 interpolated the bands from 1544 irreducible k-points. The sums over the Fermi surface are at 300 K, without spin–orbit coupling. The plasma frequency is Drude's, unscreened. All electrons are taken to have one mean free path λ, which isn't calculated. Correlations that make electrons heavier are left out."], "values": {"plasma_frequency_eV": 2.33, "rms_fermi_velocity_1e5_m_per_s": 2.53, "resistivity_times_mean_free_path_1e-16_ohm_m2": 25.1, "lowest_plasma_frequency_eV": 1.91, "highest_plasma_frequency_eV": 2.57, "resistivity_times_mean_free_path_along_best_axis_1e-16_ohm_m2": 21.1, "resistivity_times_mean_free_path_along_worst_axis_1e-16_ohm_m2": 33.7}, "structure": {"cell": {"a": 3.694, "b": 12.069, "c": 21.541}, "sites": [["Sc", "4c", 0, 0.4659, 0.25], ["Sc", "8f", 0, 0.0952, 0.6174], ["Sc", "8f", 0, 0.1854, 0.1787], ["Sc", "8f", 0, 0.3616, 0.5372], ["Si", "4c", 0, 0.8052, 0.25], ["S", "4a", 0, 0, 0], ["S", "8f", 0, 0.2752, 0.0725], ["S", "8f", 0, 0.4521, 0.6432]], "relaxed_in": "r²SCAN", "starting_structure": "a calculated one from the Alexandria database"}, "ground_state": {"method": "r²SCAN", "program": "dft", "energy_above_hull_meV_per_atom": 15, "magnetic_order": "none"}, "notes_on_the_results": {"notes": ["The plasma frequency is 2.57 eV along a, 2.46 along b and 1.91 along c, with a root mean square of 2.33. On their own k-mesh, these sums have 0.60 states per eV and atom at the Fermi level.", "The resistivity times λ is 21.1 × 10⁻¹⁶ Ω m² along a, 23.7 along b and 33.7 along c, with a harmonic mean of 25.1."]}, "run_times": {"this_property": ["r²SCAN single point with band energies, 10 runs (26 atoms, 96 k-points): from 35 s (bands at 54 k-points) to 2.7 min (bands at 772 k-points) on 16 vCPUs (AMD EPYC), summing to 13 min.", "BoltzTraP2, band interpolation and Boltzmann transport, 5 runs (26 atoms, 12 bands): from 2 s (54 irreducible k-points) to 10 s (1,544 irreducible k-points) on 4 vCPUs (AMD EPYC), summing to 19 s.", "Together these used 3.6 vCPU-hours."]}}